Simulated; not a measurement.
{"formula": "La2VPt3Ge4", "space_group": "P-4m2", "property": "magnetic ground state among collinear orders", "method": {"name": "r²SCAN", "program": "dft", "known_error": "On metals of V to Ni other than oxides and halides in our tests, it told rightly whether a magnet has a net moment or is an antiferromagnet in 82 of 96, made strong magnets' net moments 14% too large on average, and gave moments to 13 of 22 that have no magnetic order. Its competing phases and elements may have used any of our builds. Put on one zero, their energies agreed within 0.13 meV per atom in nine of ten, but about one magnetic run in fifty ended in another state."}, "notes": ["The moments are spins alone, and a site's is that within a sphere whose radius is about 0.4 of its atom's shortest bond.", "The values with spin–orbit coupling rest on a further run, with no atom moved and the spins started along c. All the others leave it out.", "Plain r²SCAN's moments in the antiferromagnetic metals that we tested were about right where the measured ones are large, but 1 to 2 μB too high where those are about 2 μB or less. Plain r²SCAN also gives moments, small or large, to many metals that have no magnetic order."], "caution": "Some of these results are doubtful; see the notes after them.", "structure": {"cell": {"a": 4.332, "c": 10.418}, "sites": [["La", "2g", 0, 0.5, 0.256], ["V", "1a", 0, 0, 0], ["Pt", "1b", 0.5, 0.5, 0], ["Pt", "2g", 0, 0.5, 0.622], ["Ge", "1c", 0.5, 0.5, 0.5], ["Ge", "1d", 0, 0, 0.5], ["Ge", "2g", 0, 0.5, 0.8658]], "relaxed_in": "r²SCAN", "starting_structure": "a calculated one from the Alexandria database"}, "values": {"magnetic_order": "antiferromagnetic", "kind_of_order_is_decided_in_this_method": true, "net_moment_μB_per_formula_unit": 0.0, "site_moments_μB": {"V": [2.11, -2.11]}, "with_spin_orbit": {"sizes_of_spin_moments_μB": {"V": 2.11}}, "without_it_on_the_same_k_points": {"sizes_of_spin_moments_μB": {"V": 2.1}}, "list_of_orders": [{"order": "spins opposed in none of the V–V pairs at 4.34 Å and all at 10.39 Å", "energy_meV_per_magnetic_atom": -5.1}, {"order": "the ground state's order (spins opposed in all of the V–V pairs at 4.34 Å and all at 10.39 Å)", "energy_meV_per_magnetic_atom": -4.6}, {"order": "spins opposed in none of the V–V pairs at 4.34 Å and half at 10.39 Å", "energy_meV_per_magnetic_atom": -1.7}, {"order": "parallel spins", "energy_meV_per_magnetic_atom": 0}]}, "ground_state": {"method": "r²SCAN", "program": "dft", "energy_above_hull_meV_per_atom": 12}, "notes_on_the_results": {"notes": ["By their coarse meshes of k-points, the list's energies can be several meV off.", "Spins are opposed in all of the V–V pairs at 4.33 Å and in none at 6.13 Å. The spins form alternating (111) layers, 2.9 Å apart.", "This is the lowest state found from ten collinear starts. The list's distances and energies, per V, are from rougher runs with fewer k-points, on the structure relaxed from parallel spins. With the two compared states relaxed and with the full k-points, this state lies 4.5 meV per V below parallel spins. The order that is lowest in the list has no final run to set against this one, so the pattern of the opposed spins is in doubt. The list leaves out further states, from +17.2 up."]}}